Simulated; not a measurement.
{"formula": "WMoTeSe3", "space_group": "P-6m2", "property": "band gap", "method": {"name": "HSE06, without phonons or spin–orbit coupling, but for the values that name the coupling", "program": "dft", "known_error": "In our tests on 27 semiconductors to which it gave under 1 eV, HSE06 missed the measured gap by 0.2 eV on average."}, "notes": ["The change that spin–orbit coupling makes to the gap is from HSE06 made self-consistent with it."], "structure": {"cell": {"a": 3.356, "c": 26.845}, "sites": [["W", "2g", 0, 0, 0.2426], ["Mo", "1c", "1/3", "2/3", 0], ["Mo", "1d", "1/3", "2/3", 0.5], ["Te", "2g", 0, 0, 0.4304], ["Se", "2g", 0, 0, 0.0611], ["Se", "2h", "1/3", "2/3", 0.1813], ["Se", "2h", "1/3", "2/3", 0.304]], "relaxed_in": "r²SCAN+rVV10", "starting_structure": "a calculated one from the Alexandria database"}, "values": {"band_gap_eV": 0.88, "gap_type": "indirect", "valence_top_at": "M", "conduction_bottom_at": "K", "least_direct_gap_eV": 1.04, "least_direct_gap_at": "K", "band_gap_with_spin_orbit_eV": 0.85, "gap_type_with_spin_orbit": "direct, or nearly so", "least_direct_gap_with_spin_orbit_eV": 0.85}, "ground_state": {"method": "r²SCAN+rVV10", "program": "dft", "energy_above_hull_meV_per_atom": 26, "band_gap_eV": 0.62, "band_gap_with_spin_orbit_eV": 0.6, "magnetic_order": "none"}, "run_times": {"this_property": ["HSE06 single point with band energies, 2 runs (12 atoms): 21 s (25 k-points, bands at 2 k-points) and 40 s (64 k-points, bands at 5 k-points) on 16 vCPUs (AMD EPYC).", "HSE06 single point (12 atoms, 64 k-points): 30 s on 16 vCPUs (AMD EPYC).", "HSE06+SOC single point with band energies (12 atoms, 25 k-points, bands at 2 k-points): 97 s on 32 vCPUs (AMD EPYC).", "Together these used 76 vCPU-minutes."]}}